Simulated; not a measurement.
{"formula": "Tb4N2Se3", "space_group": "C2/m", "property": "infrared spectrum", "method": {"name": "r²SCAN, from the harmonic vibrations at Γ and the Born charges", "program": "our DFT code", "known_error": "In our tests of r²SCAN on 200 measured infrared and Raman lines of 41 crystals, half of the frequencies were within 1.6% and nine in ten within 7%, soft ones worst, but no intensity was compared with a measurement; none of those tests used our PAW files with 4f in the core."}, "notes": ["By symmetry, the optical modes are 8Ag + 4Bg, seen in Raman spectra alone; and 4Au + 8Bu, seen in infrared spectra alone.", "Only a few kinds of bond are examined in naming a mode's motion, so it may also stretch others.", "The lines are at their harmonic, transverse frequencies. Stability away from Γ wasn't calculated. Intensities are areas, averaged over directions and for a mole of the formula as it's written. A relative one has the largest as 100, and is null where symmetry forbids the line. Brackets give the direction of the field that is absorbed. Only the main shares of the kinetic energy are given.", "The remaining notes are on the crystal's structure and ground state.", "Tb is calculated as trivalent, with its 4f electrons held in the core, so their moment and levels are left out. Its PAW file is pslibrary's, regenerated with an added f projector that was set by agreement with VASP.", "The gap in r²SCAN is typically 20 to 30% too narrow, by our tests."], "caution": "The crystal's structure or ground state is in some doubt; see the notes after the results.", "structure": {"cell": {"a": 13.35, "b": 3.936, "c": 10.29, "beta": 129.61}, "sites": [["Tb", "4i", 0.2433, 0, 0.3596], ["Tb", "4i", 0.4422, 0, 0.1516], ["N", "4i", 0.352, 0, 0.6378], ["Se", "2a", 0, 0, 0], ["Se", "4i", 0.166, 0, 0.7721]], "relaxed_in": "r²SCAN", "starting_structure": "a measured one from the Crystallography Open Database"}, "values": {"infrared_active_lines": 12, "strongest_line_cm-1": 574, "its_intensity_km_per_mol": 3391, "total_intensity_km_per_mol": 7845, "highest_polar_longitudinal_frequency_cm-1": 683, "lines": [{"frequency_cm-1": 70, "symmetry": "Bu (⊥ b)", "relative_intensity": 3, "raman_active": false, "kinetic_energy": "Se 78%, Tb 21%"}, {"frequency_cm-1": 73, "symmetry": "Ag", "relative_intensity": null, "raman_active": true, "kinetic_energy": "Tb 67%, Se 31%"}, {"frequency_cm-1": 79, "symmetry": "Bg", "relative_intensity": null, "raman_active": true, "kinetic_energy": "Tb 75%, Se 25%"}, {"frequency_cm-1": 83, "symmetry": "Au (∥ b)", "relative_intensity": 1, "raman_active": false, "kinetic_energy": "Tb 87%"}, {"frequency_cm-1": 96, "symmetry": "Ag", "relative_intensity": null, "raman_active": true, "kinetic_energy": "Se 71%, Tb 29%"}, {"frequency_cm-1": 104, "symmetry": "Bu (⊥ b)", "relative_intensity": 1, "raman_active": false, "kinetic_energy": "Tb 71%, Se 27%"}, {"frequency_cm-1": 112, "symmetry": "Ag", "relative_intensity": null, "raman_active": true, "kinetic_energy": "Tb 87%"}, {"frequency_cm-1": 117, "symmetry": "Bg", "relative_intensity": null, "raman_active": true, "kinetic_energy": "Tb 100%"}, {"frequency_cm-1": 146, "symmetry": "Bu (⊥ b)", "relative_intensity": 2, "raman_active": false, "kinetic_energy": "Se 65%, Tb 35%"}, {"frequency_cm-1": 147, "symmetry": "Ag", "relative_intensity": null, "raman_active": true, "kinetic_energy": "Tb 71%, Se 28%"}, {"frequency_cm-1": 152, "symmetry": "Au (∥ b)", "relative_intensity": 3, "raman_active": false, "kinetic_energy": "Se 93%"}, {"frequency_cm-1": 155, "symmetry": "Bg", "relative_intensity": null, "raman_active": true, "kinetic_energy": "Se 75%, Tb 25%"}, {"frequency_cm-1": 157, "symmetry": "Au (∥ b)", "relative_intensity": 11, "raman_active": false, "kinetic_energy": "Se 69%, Tb 31%"}, {"frequency_cm-1": 168, "symmetry": "Bu (⊥ b)", "relative_intensity": 1, "raman_active": false, "kinetic_energy": "Tb 79%, Se 20%"}, {"frequency_cm-1": 176, "symmetry": "Bu (⊥ b)", "relative_intensity": 17, "raman_active": false, "kinetic_energy": "Se 64%, Tb 35%"}, {"frequency_cm-1": 187, "symmetry": "Bu (⊥ b)", "relative_intensity": 3, "raman_active": false, "kinetic_energy": "Se 90%"}, {"frequency_cm-1": 189, "symmetry": "Ag", "relative_intensity": null, "raman_active": true, "kinetic_energy": "Se 57%, Tb 43%"}, {"frequency_cm-1": 194, "symmetry": "Ag", "relative_intensity": null, "raman_active": true, "kinetic_energy": "Tb 99%"}, {"frequency_cm-1": 337, "symmetry": "Au (∥ b)", "relative_intensity": 56, "raman_active": false, "kinetic_energy": "N 96%", "motion": "stretches Tb–N"}, {"frequency_cm-1": 396, "symmetry": "Ag", "relative_intensity": null, "raman_active": true, "kinetic_energy": "N 97%", "motion": "stretches Tb–N"}, {"frequency_cm-1": 402, "symmetry": "Bg", "relative_intensity": null, "raman_active": true, "kinetic_energy": "N 100%", "motion": "stretches Tb–N"}, {"frequency_cm-1": 471, "symmetry": "Bu (⊥ b)", "relative_intensity": 33, "raman_active": false, "kinetic_energy": "N 94%", "motion": "stretches Tb–N"}, {"frequency_cm-1": 574, "symmetry": "Bu (⊥ b)", "relative_intensity": 100, "raman_active": false, "kinetic_energy": "N 96%", "motion": "stretches Tb–N"}, {"frequency_cm-1": 652, "symmetry": "Ag", "relative_intensity": null, "raman_active": true, "kinetic_energy": "N 98%", "motion": "stretches Tb–N"}]}, "ground_state": {"method": "r²SCAN", "program": "our DFT code", "energy_above_hull_meV_per_atom": 0, "magnetic_order_without_4f_moments": "none"}, "notes_on_the_results": {"notes": ["The Born charges, as means over directions and each element's atoms, are 3.71 for Tb, −3.72 for N and −2.47 for Se. A line's dipole needn't follow from the mean Born charges, since their principal values run from 2.63 to 4.56 for Tb, from −4.82 to −2.77 for N and from −3.09 to −1.56 for Se.", "The remaining notes are on the crystal's structure and ground state.", "Learned potentials relaxed some other structures of this formula and put them higher, and DFT didn't calculate them, so one may still be lower."]}, "run_times": {"this_property": ["Our DFT code, r²SCAN DFPT Γ-point phonons, permittivity and Born charges with their ground state (9 atoms, 81 k-points, 160-point k-mesh for the field's response in a reduced basis, 576-point k-mesh for the sum of the electric susceptibility): 7.3 min on 16 vCPUs (AMD EPYC)."]}}